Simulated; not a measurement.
{"formula": "Ca2La3Pd4", "space_group": "P2_1/c", "property": "electric field gradients and quadrupole couplings", "method": {"name": "r²SCAN", "program": "our DFT code", "known_error": "In our tests on 74 crystals, 83 quadrupole couplings of various elements lay typically 10% from the measured ones, and within 25% four times in five, though small ones can be far off."}, "notes": ["The gradients are for atoms at rest. Vzz is the tensor's principal value of largest size. A coupling is the size of eQVzz/h, for the isotope's tabulated quadrupole moment Q (Stone, IAEA, INDC(NDS)-0833, 2021). A site's number counts its element's sites in the structure's order."], "caution": "Some of these results are doubtful; see the notes after them.", "structure": {"cell": {"a": 8.042, "b": 7.951, "c": 7.846, "beta": 108.98}, "sites": [["Ca", "4e", 0.3048, 0.1805, 0.4166], ["La", "2a", 0, 0, 0], ["La", "4e", 0.2648, 0.6634, 0.2463], ["Pd", "4e", 0.0043, 0.6256, 0.8748], ["Pd", "4e", 0.408, 0.5346, 0.6279]], "relaxed_in": "r²SCAN", "starting_structure": "a calculated one from the Alexandria database"}, "values": {"sites": {"Ca": {"Vzz_1e21_V_per_m2": 1.16, "asymmetry": 0.69, "isotope": "43Ca", "quadrupole_coupling_size_MHz": 1.15, "highest_NQR_line_MHz": 0.233}, "La1": {"Vzz_1e21_V_per_m2": 5.91, "asymmetry": 0.93, "Vzz_axis": "at 83° to its shortest bond (to Pd)", "isotope": "139La", "quadrupole_coupling_size_MHz": 29.4, "highest_NQR_line_MHz": 5.71}, "La2": {"Vzz_1e21_V_per_m2": 4.48, "asymmetry": 0.64, "Vzz_axis": "at 44° to its shortest bond (to Pd)", "isotope": "139La", "quadrupole_coupling_size_MHz": 22.3, "highest_NQR_line_MHz": 4.58}, "Pd1": {"Vzz_1e21_V_per_m2": 8.98, "asymmetry": 0.56, "isotope": "105Pd", "quadrupole_coupling_size_MHz": 143, "highest_NQR_line_MHz": 40.8}, "Pd2": {"Vzz_1e21_V_per_m2": 10.0, "asymmetry": 0.39, "isotope": "105Pd", "quadrupole_coupling_size_MHz": 160, "highest_NQR_line_MHz": 46.8}}}, "ground_state": {"method": "r²SCAN", "program": "our DFT code", "energy_above_hull_meV_per_atom": 29, "magnetic_order": "none"}, "notes_on_the_results": {"notes": ["The gradient at Pd1 and Pd2 is what is left of large parts that cancel. In our repeats of gradients over 0.3 × 10²¹ V/m² that passed our other checks, our DFT code's and VASP's sizes differed by over a quarter at 3 of 36 sites of Pd and 12 of 55 of Pt.", "At Ca, Pd1 and Pd2, a coarser mesh of k-points may change the gradient by up to a quarter, or by 0.04 × 10²¹ V/m² where it is small.", "Where the asymmetry is near 1, Vzz's sign and axis say little."]}, "run_times": {"this_property": ["Our DFT code, r²SCAN single point with electric field gradients, 2 runs (18 atoms): 44 s (192 k-points) and 83 s (392 k-points) on 16 vCPUs (Intel Xeon)."]}}